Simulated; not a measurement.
{"formula": "SnGeS3", "space_group": "P2_1/c", "property": "Mössbauer parameters", "of": {"nucleus": "119Sn"}, "method": {"name": "r²SCAN+rVV10", "program": "dft", "known_error": "In our tests its isomer shifts missed 27 measured ones by 0.12 mm/s on average, and its splittings were typically a quarter off, and too large for tin(II)."}, "notes": ["The parameters are for atoms at rest. The splitting has the sign of eQVzz, for the excited nucleus's tabulated quadrupole moment Q of −132 mb (Stone, IAEA, INDC(NDS)-0833, 2021).", "The isomer shift is against CaSnO₃ or SnO₂, from the density at the nucleus by a straight line that is fitted to measured shifts. How well it ranks similar crystals hasn't been tested.", "Spin–orbit coupling is left out, which can move the gradients at and beside Sn. In our tests it moved some heavy elements' by next to nothing, and Bi's in Bi₂Se₃ by over half.", "The remaining notes are on the crystal's structure and ground state.", "The gap in r²SCAN+rVV10 is typically 20 to 30% too narrow, by our tests."], "caution": "The crystal's structure or ground state is in some doubt; see the notes after the results.", "structure": {"cell": {"a": 7.313, "b": 10.14, "c": 6.849, "beta": 105.2}, "sites": [["Sn", "4e", 0.1234, 0.0802, 0.2743], ["Ge", "4e", 0.3177, 0.7094, 0.4966], ["S", "4e", 0.0529, 0.6769, 0.9195], ["S", "4e", 0.2224, 0.5055, 0.415], ["S", "4e", 0.4906, 0.2159, 0.6873]], "relaxed_in": "r²SCAN+rVV10", "starting_structure": "a measured one from the Crystallography Open Database"}, "values": {"sites": {"Sn": {"isomer_shift_mm_per_s": 3.69, "quadrupole_splitting_mm_per_s": 1.12, "Vzz_1e21_V_per_m2": -13.4, "asymmetry": 0.18, "Vzz_axis": "towards a neighbouring S"}}}, "ground_state": {"method": "r²SCAN+rVV10", "program": "dft", "energy_above_hull_meV_per_atom": 0, "magnetic_order": "none"}, "notes_on_the_results": {"notes": ["By Löwdin's projections, Sn's valence shell holds 1.88 s and 1.60 p electrons, of which the p orbital along the axis of Vzz holds 0.61 electrons, and the two across it 0.50 each on average. These counts move charge from anions to cations, so they compare only between sites with like neighbours, and to about 0.03 electron. So small an imbalance says little about the gradient. In a few test crystals an s electron was worth about +3.6 mm/s of shift, and a p electron −0.4.", "The remaining notes are on the crystal's structure and ground state.", "Learned potentials relaxed some other structures of this formula and put them higher, and DFT didn't calculate them, so one may still be lower."]}, "run_times": {"this_property": ["r²SCAN+rVV10 single point with electric field gradients (20 atoms, 90 k-points): 8 s on 16 vCPUs (AMD EPYC).", "r²SCAN+rVV10 single point (20 atoms, 90 k-points): 13 s on 16 vCPUs (AMD EPYC).", "Together these used 5.6 vCPU-minutes."]}}